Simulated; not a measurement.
{"material": "amorphous SiO₂/largely crystalline HfO₂ with an oxide layer of 50% Hg and 50% Zr", "family": "dipole layers between amorphous silica and largely crystalline hafnia", "design": {"dopant": "Zr", "codopant": "Hg", "share": 50}, "added_cations_1e14_per_cm2": {"Hg": 3.63, "Zr": 3.63}, "method": "Learned potentials made this structure. NEP89 quenched the two films, and PET-MAD relaxed them, and then, with every mass set to 25 u, melted the middle of the stack at 5000 K, held it at 3200 K for 4.5 ps, cooled it to 1400 K in 9 ps and then to 100 K, and relaxed it. r²SCAN at 500 eV (PAW, Γ point, dipole correction) then relaxed it for up to 12 steps, towards 0.12 eV/Å. Atoms tagged 0 stayed where the potentials put them, and those tagged 2 moved as one body. The undoped stacks' and crystalline oxides' values were calculated beforehand in the DFT code, with the same PAW files. A threshold shift is the vacuum step of a blank, which is the same stack with a layer of HfO₂, less this stack's.", "check_against_measurements": "This method missed its check: for six elements, differences between mean shifts were 0.32 V off, where 0.25 was allowed and predicting no change gives 0.44. That supports a large change's direction, and not its size. The other quantities are unchecked. No measured shift was compared for Hg. No measured shift was compared for Zr.", "limits": "There is no silicon channel, gate metal or fixed charge, and the layer was put at the interface by hand. The potentials have no explicit long-range electrostatics. PET-MAD's energies favour large dipoles more than r²SCAN's do, so it probably exaggerates differences between layers. The slab's free faces can set its gap. The melt's height is fixed by an assumed volume for each oxide, which the added thickness mostly repeats.", "note": "This is one small glass. Its step scatters from glass to glass by 0.6 to 1.2 V, depending on the layer, so only the mean of many is a prediction. A state's shares are as the DFT code divides it among the atoms, and another division would give other shares.", "zero_of_the_shifts": "The blank only adds HfO₂ to HfO₂, which should shift nothing, yet its vacuum step lies 0.26 ± 0.05 V from that of the stack with no layer, for an unknown cause. So the zero of these shifts is unsure by about that much, and those from the blank were mostly more negative than the measured ones.", "r2SCAN": {"vacuum_step_hafnia_less_silica_eV": -1.468, "slab_gap_eV": 2.733, "highest_filled_state_shares": {"Si": 0.0, "O": 0.95, "Hf": 0.05, "Zr": 0.0, "Hg": 0.0}, "lowest_empty_state_shares": {"Si": 0.02, "O": 0.5, "Hf": 0.04, "Zr": 0.01, "Hg": 0.42}, "threshold_shift_V": -0.076, "largest_force_left_eV_per_angstrom": 0.799, "dopants": {"Hg": {"effective_coordination_number": 2.07, "oxygen_bond_angstrom": 2.032, "share_of_its_oxygens_on_Si": 0.25, "share_of_its_oxygens_on_Hf": 0.62}, "Zr": {"effective_coordination_number": 4.96, "oxygen_bond_angstrom": 2.046, "share_of_its_oxygens_on_Si": 0.21, "share_of_its_oxygens_on_Hf": 0.74}}, "Si_O_Si_bridges": 43, "oxygens_on_one_Si": 10, "O_O_bonds": 0}, "structure_from_the_learned_potentials": {"cell_angstrom": [10.5, 10.5, 29.0], "elements": "Si O Si Si Si O O O O Si O O Si O O O O O Si O O Si O O Si Si O Si O Si O O O O Si O O Si O Si O O O Si Si O Si Si Si O Si O O O Si O O O O O O O O Si O O O O O Si O O Hf O Hf O O O O O O Hf O O O Hf Hf O Hf O O Hf Hf Hf O O Hf O Hf O O Hf Hf Hf O Hf O O O Hf O O Hf Hf Hf O O O O O O Hf O O Hf O O O O O O O O O O Hf O O Hf Hf O O O O O O Zr O Hg O Zr Hg Hg Zr O Hg O O O O Zr O O O", "tags": "00001001110001000001110011011001110110111000011011000011100110111100100022121212221221212222211121112112212222112212212112211122222111111211111111111111111111111111", "positions_angstrom": [[8.664, 9.329, 6.192], [10.185, 8.838, 6.131], [7.684, 6.596, 6.045], [7.259, 2.282, 8.471], [6.111, 8.687, 11.092], [2.057, 10.131, 6.113], [5.978, 1.662, 7.677], [0.5, 7.47, 10.438], [6.518, 9.527, 12.379], [2.774, 2.378, 9.06], [9.453, 3.037, 5.198], [3.985, 9.291, 7.588], [4.941, 5.082, 6.218], [10.295, 1.792, 10.138], [10.035, 4.465, 7.447], [1.264, 8.725, 8.177], [8.048, 9.364, 7.712], [1.68, 3.224, 8.244], [7.469, 8.053, 8.511], [3.625, 0.155, 12.299], [3.599, 7.333, 9.452], [2.133, 10.069, 12.146], [6.226, 5.941, 5.702], [8.746, 0.332, 5.582], [5.236, 4.304, 9.115], [4.101, 6.51, 10.774], [8.416, 2.32, 7.356], [9.152, 0.656, 10.323], [4.199, 3.099, 9.162], [5.539, 1.998, 6.131], [4.389, 0.881, 5.861], [2.011, 3.917, 13.891], [7.473, 8.253, 10.169], [7.808, 1.219, 9.578], [3.386, 0.126, 6.902], [2.256, 2.294, 10.597], [0.69, 4.98, 9.923], [2.026, 5.938, 6.066], [5.064, 9.477, 10.096], [4.364, 9.652, 16.332], [6.758, 3.698, 9.085], [6.88, 1.986, 5.209], [7.811, 8.13, 5.444], [4.512, 8.522, 8.889], [0.859, 4.606, 8.361], [1.06, 0.805, 12.341], [0.828, 2.075, 11.355], [1.22, 8.806, 6.555], [1.073, 6.094, 11.072], [4.993, 5.19, 10.436], [9.922, 4.499, 5.818], [8.8, 5.603, 5.423], [1.813, 5.718, 7.666], [5.887, 7.891, 8.371], [0.54, 4.338, 13.391], [0.162, 3.196, 12.281], [5.067, 8.386, 15.643], [4.932, 5.23, 7.822], [3.539, 5.602, 5.6], [1.936, 9.595, 10.585], [1.402, 7.477, 17.443], [0.9, 5.006, 5.302], [5.196, 7.399, 11.585], [0.754, 8.903, 9.721], [9.878, 9.787, 9.77], [0.393, 5.709, 12.482], [4.967, 3.49, 5.907], [1.839, 7.519, 5.812], [7.836, 6.217, 15.931], [8.409, 1.913, 5.784], [7.998, 6.759, 7.659], [3.024, 1.074, 8.146], [6.313, 5.195, 22.276], [7.425, 3.446, 21.986], [2.388, 8.936, 18.405], [10.146, 10.443, 21.788], [1.637, 0.326, 18.625], [7.756, 1.696, 23.8], [2.237, 6.394, 14.732], [4.947, 1.693, 23.752], [10.145, 3.438, 21.784], [3.649, 10.443, 23.375], [1.78, 8.977, 13.262], [2.177, 10.442, 21.983], [7.426, 10.448, 21.986], [2.276, 5.697, 18.346], [1.061, 1.692, 22.265], [5.098, 5.55, 14.553], [1.063, 8.693, 22.267], [2.505, 8.694, 23.797], [2.504, 1.695, 23.791], [8.901, 3.443, 23.373], [1.063, 5.192, 22.266], [8.642, 2.562, 19.504], [10.033, 9.858, 17.395], [4.269, 1.498, 19.435], [6.314, 8.697, 22.274], [3.408, 4.542, 19.441], [9.611, 6.142, 19.682], [5.974, 5.173, 20.229], [4.897, 10.446, 21.792], [5.266, 6.972, 19.651], [8.817, 4.447, 16.216], [8.9, 10.445, 23.375], [7.758, 5.194, 23.802], [8.282, 0.248, 16.93], [10.199, 1.694, 23.744], [4.947, 5.194, 23.75], [2.175, 6.943, 21.984], [6.311, 1.696, 22.275], [8.551, 4.517, 19.757], [3.358, 7.33, 19.231], [3.65, 6.942, 23.376], [3.647, 3.443, 23.375], [10.215, 10.194, 19.444], [10.144, 6.942, 21.784], [4.947, 8.692, 23.747], [9.218, 8.012, 19.095], [2.504, 5.193, 23.796], [7.225, 3.588, 15.423], [6.657, 1.978, 20.154], [8.903, 6.943, 23.375], [7.757, 8.699, 23.801], [5.574, 3.474, 17.701], [4.962, 3.397, 19.585], [8.28, 0.342, 19.088], [4.896, 6.943, 21.791], [10.199, 5.191, 23.741], [4.896, 3.443, 21.792], [2.176, 3.445, 21.979], [10.199, 8.688, 23.743], [2.717, 9.42, 16.268], [10.393, 1.7, 19.926], [4.247, 2.977, 15.108], [3.952, 5.936, 16.926], [5.772, 0.21, 19.339], [7.651, 0.896, 15.065], [7.425, 6.946, 21.991], [7.29, 0.689, 13.112], [5.818, 6.666, 16.184], [0.956, 5.484, 19.95], [6.053, 8.772, 20.16], [7.642, 8.942, 16.68], [1.128, 8.824, 20.084], [2.684, 6.097, 11.421], [8.806, 0.566, 11.894], [1.551, 8.129, 15.078], [9.728, 5.74, 17.648], [1.85, 2.189, 17.823], [1.984, 4.113, 17.016], [5.9, 2.291, 16.184], [0.784, 1.269, 15.161], [5.94, 4.125, 13.36], [3.225, 4.801, 15.341], [6.335, 6.847, 18.059], [3.742, 1.597, 13.673], [4.435, 9.589, 18.008], [6.3, 2.268, 12.614], [6.417, 0.856, 17.56], [8.819, 2.692, 17.506], [9.187, 7.728, 16.984], [10.148, 8.001, 15.269], [4.757, 0.526, 15.638], [10.01, 4.356, 14.644]]}, "structure_after_r2SCAN": {"cell_angstrom": [10.5, 10.5, 29.0], "elements": "Si O Si Si Si O O O O Si O O Si O O O O O Si O O Si O O Si Si O Si O Si O O O O Si O O Si O Si O O O Si Si O Si Si Si O Si O O O Si O O O O O O O O Si O O O O O Si O O Hf O Hf O O O O O O Hf O O O Hf Hf O Hf O O Hf Hf Hf O O Hf O Hf O O Hf Hf Hf O Hf O O O Hf O O Hf Hf Hf O O O O O O Hf O O Hf O O O O O O O O O O Hf O O Hf Hf O O O O O O Zr O Hg O Zr Hg Hg Zr O Hg O O O O Zr O O O", "tags": "00001001110001000001110011011001110110111000011011000011100110111100100022121212221221212222211121112112212222112212212112211122222111111211111111111111111111111111", "positions_angstrom": [[8.664, 9.329, 6.192], [10.185, 8.838, 6.131], [7.684, 6.596, 6.045], [7.259, 2.282, 8.471], [6.148, 8.752, 11.082], [2.057, 10.131, 6.113], [5.978, 1.662, 7.677], [0.663, 7.535, 10.507], [6.567, 9.637, 12.332], [2.788, 2.387, 9.044], [9.453, 3.037, 5.198], [3.985, 9.291, 7.588], [4.941, 5.082, 6.218], [10.342, 1.675, 10.13], [10.035, 4.465, 7.447], [1.264, 8.725, 8.177], [8.048, 9.364, 7.712], [1.68, 3.224, 8.244], [7.469, 8.053, 8.511], [3.827, 0.45, 11.773], [3.606, 7.34, 9.478], [2.411, 10.194, 11.884], [6.226, 5.941, 5.702], [8.746, 0.332, 5.582], [5.26, 4.312, 9.1], [4.179, 6.534, 10.776], [8.416, 2.32, 7.356], [9.135, 0.6, 10.329], [4.203, 3.124, 9.201], [5.539, 1.998, 6.131], [4.389, 0.881, 5.861], [1.957, 3.648, 13.992], [7.486, 8.264, 10.162], [7.822, 1.21, 9.574], [3.386, 0.126, 6.902], [2.253, 2.349, 10.588], [0.684, 5.018, 9.906], [2.026, 5.938, 6.066], [5.078, 9.491, 10.071], [5.091, 10.04, 15.608], [6.774, 3.699, 9.091], [6.88, 1.986, 5.209], [7.811, 8.13, 5.444], [4.512, 8.522, 8.889], [0.859, 4.606, 8.361], [1.262, 0.806, 12.411], [0.854, 2.001, 11.328], [1.22, 8.806, 6.555], [1.181, 6.101, 11.021], [5.106, 5.231, 10.424], [9.922, 4.499, 5.818], [8.8, 5.603, 5.423], [1.813, 5.718, 7.666], [5.887, 7.891, 8.371], [0.591, 4.299, 13.291], [0.18, 3.133, 12.243], [5.651, 8.612, 15.124], [4.932, 5.23, 7.822], [3.539, 5.602, 5.6], [1.927, 9.807, 10.391], [2.21, 7.966, 16.893], [0.9, 5.006, 5.302], [5.238, 7.452, 11.587], [0.755, 8.939, 9.694], [9.824, 9.712, 9.779], [0.511, 5.657, 12.419], [4.967, 3.49, 5.907], [1.839, 7.519, 5.812], [8.408, 7.005, 15.094], [8.409, 1.913, 5.784], [7.998, 6.759, 7.659], [3.024, 1.074, 8.146], [7.139, 5.702, 21.58], [8.251, 3.952, 21.29], [3.161, 9.462, 17.789], [10.972, 10.949, 21.092], [2.444, 0.805, 18.118], [8.582, 2.203, 23.104], [2.283, 6.352, 14.335], [5.773, 2.199, 23.056], [10.971, 3.945, 21.088], [4.475, 10.949, 22.679], [2.474, 8.953, 12.873], [3.003, 10.948, 21.287], [8.252, 10.954, 21.29], [3.148, 6.273, 17.838], [1.887, 2.199, 21.569], [5.24, 5.75, 13.772], [1.889, 9.199, 21.572], [3.331, 9.2, 23.101], [3.33, 2.202, 23.095], [9.727, 3.949, 22.677], [1.889, 5.698, 21.57], [9.458, 3.346, 19.248], [10.897, 11.283, 16.424], [4.834, 2.056, 19.032], [7.14, 9.203, 21.578], [4.49, 5.535, 19.043], [10.508, 7.004, 18.984], [6.968, 5.574, 19.508], [5.723, 10.952, 21.096], [6.071, 7.341, 18.985], [9.091, 5.138, 15.983], [9.726, 10.951, 22.679], [8.584, 5.7, 23.106], [8.88, 1.291, 16.495], [11.025, 2.2, 23.048], [5.773, 5.701, 23.054], [3.001, 7.449, 21.288], [7.137, 2.202, 21.579], [9.562, 5.331, 19.279], [4.232, 7.997, 18.558], [4.476, 7.448, 22.68], [4.473, 3.949, 22.679], [10.992, 10.84, 18.831], [10.97, 7.448, 21.088], [5.773, 9.199, 23.051], [10.019, 8.918, 18.164], [3.33, 5.699, 23.1], [7.216, 4.702, 15.325], [7.342, 2.53, 19.493], [9.729, 7.45, 22.68], [8.583, 9.206, 23.105], [5.472, 3.874, 17.032], [5.694, 3.935, 19.013], [9.135, 1.068, 18.521], [5.722, 7.45, 21.095], [11.025, 5.697, 23.045], [5.722, 3.949, 21.096], [3.002, 3.951, 21.283], [11.025, 9.194, 23.048], [3.421, 9.945, 15.538], [11.243, 2.345, 19.282], [4.46, 3.102, 14.632], [4.438, 6.326, 16.161], [6.28, 0.734, 18.809], [8.132, 2.03, 14.717], [8.251, 7.453, 21.295], [7.361, 0.79, 13.178], [6.338, 6.762, 15.362], [1.735, 6.073, 19.261], [6.798, 9.232, 19.42], [8.319, 9.981, 15.914], [1.815, 9.268, 19.391], [2.785, 5.987, 11.39], [8.854, 0.562, 11.915], [2.209, 8.295, 14.716], [10.167, 6.522, 16.985], [2.651, 2.76, 17.644], [2.608, 4.582, 16.769], [6.291, 2.845, 15.604], [1.308, 1.917, 15.006], [6.162, 4.26, 12.719], [3.569, 5.013, 14.91], [6.919, 7.122, 17.226], [4.059, 1.808, 13.15], [5.133, 10.232, 17.276], [6.545, 2.324, 12.305], [6.923, 1.608, 17.101], [9.185, 3.479, 17.208], [9.476, 8.415, 16.179], [10.869, 8.721, 14.826], [5.783, 0.725, 14.734], [10.078, 4.424, 14.506]]}, "run_times": ["melt and quench of 2 cells with the learned potential PET-MAD, 64 runs (164 atoms): 2,432 to 6,068 s each on 4 vCPUs (AMD EPYC, Intel Xeon).", "r²SCAN relaxation, 117 runs (164 atoms): 139 to 2,108 s each on 16 vCPUs (AMD EPYC, Intel Xeon).", "HSE06 single point, 2 runs (164 atoms): 415 to 482 s each on 16 vCPUs (AMD EPYC)."]}